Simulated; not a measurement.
{"formula": "Cs2HgSn3S8", "space_group": "P2_12_12_1", "property": "relaxed structure and ground state", "method": {"name": "rev-vdW-DF2", "program": "VASP 6.6.1", "in_general": "The crystal is relaxed with density functional theory in VASP, a plane-wave PAW code, using rev-vdW-DF2, a nonlocal van der Waals functional, with spin. DFT starts from a learned potential's guess (PET-MAD or PET-OMat) where that lies near the starting structure, and from the starting structure too where the guess goes far. A few collinear magnetic orders are tried wherever a moment survives, and the relaxation keeps the starting symmetry unless such an order lowers it. All this is at 0 K, for perfectly ordered crystals, without zero-point energy, spin–orbit coupling or a Hubbard U. VASP gives the energies, forces and stresses, and our own optimiser moves the atoms and the cell, with the stress corrected for the finite cutoff."}, "values": {"volume_Å3_per_atom": 30.26, "density_g_per_cm3": 4.23, "formation_energy_eV_per_atom": -0.653, "band_gap_eV": 1.43, "least_direct_gap_eV": 1.43, "magnetic_order": "none"}, "structure": {"cell": {"a": 7.694, "b": 12.186, "c": 18.071}, "sites": [["Cs", "4a", 0.2349, 0.1841, 0.1609], ["Cs", "4a", 0.2488, 0.1283, 0.5506], ["Hg", "4a", 0.022, 0.9972, 0.3487], ["Sn", "4a", 0.0131, 0.4784, 0.6528], ["Sn", "4a", 0.2309, 0.422, 0.9842], ["Sn", "4a", 0.2383, 0.4477, 0.3222], ["S", "4a", 0.0095, 0.1029, 0.7387], ["S", "4a", 0, 0.6158, 0.5515], ["S", "4a", 0.0253, 0.8804, 0.228], ["S", "4a", 0.0354, 0.8666, 0.4606], ["S", "4a", 0.2326, 0.8599, 0.8534], ["S", "4a", 0.2336, 0.6318, 0.1609], ["S", "4a", 0.234, 0.6183, 0.9512], ["S", "4a", 0.2439, 0.6439, 0.3566]], "relaxed_in": "rev-vdW-DF2", "starting_structure": "a measured one from the Crystallography Open Database", "before_relaxation": {"space_group": "P2_12_12_1", "cell": {"a": 7.667, "b": 12.341, "c": 17.901}, "sites": [["Cs", "4a", 0.2379, 0.1837, 0.1593], ["Cs", "4a", 0.2458, 0.1368, 0.5541], ["Hg", "4a", 0.0301, 0.9951, 0.3503], ["Sn", "4a", 0.0148, 0.4811, 0.6516], ["Sn", "4a", 0.231, 0.4269, 0.9842], ["Sn", "4a", 0.2344, 0.4534, 0.3196], ["S", "4a", 0.0041, 0.0988, 0.7388], ["S", "4a", 0.0041, 0.6121, 0.5509], ["S", "4a", 0.0246, 0.8854, 0.2294], ["S", "4a", 0.0326, 0.871, 0.4628], ["S", "4a", 0.2288, 0.8666, 0.854], ["S", "4a", 0.231, 0.6222, 0.1593], ["S", "4a", 0.2383, 0.6161, 0.9473], ["S", "4a", 0.2402, 0.6425, 0.3586]]}}, "measured": ["Measured at an unlisted temperature: a = 7.667 Å, b = 12.341 Å and c = 17.901 Å (Morris et al., Chemistry of Materials, 2013; COD 4001814). The relaxed volume is the same. In the measured cell, the relaxed fractional coordinates put every atom within 0.13 Å of its measured place."], "notes_on_the_results": {"notes": ["Relaxed Cs₂HgSn₃S₈: space group P2_12_12_1, 56 atoms in the primitive cell, 30.26 Å³ per atom, 4.23 g/cm³", "Neighbours: Cs1 has 11 S at 3.53 to 4.32 Å, 1 Cs at 4.30 Å, 2 Hg at 4.30 and 4.40 Å and 4 Sn at 4.31 to 4.55 Å [1 more S at 4.88 Å]. Cs2 has 9 S at 3.54 to 4.00 Å. Hg has 4 S (2 at 2.57, 1 at 2.58 and 1 at 2.60 Å) [HgS₄ tetrahedron, angles 98 to 119°]. Sn1, Sn2 and Sn3 have 4 S at 2.37 to 2.49 Å [SnS₄ tetrahedron, angles 94 to 118°]. S1, S2 and S7 have 2 Sn at 2.44 to 2.49 Å (85 to 102° apart) and 3 Cs at 3.57 to 4.32 Å. S3 has 1 Sn at 2.37 Å, 1 Hg at 2.60 Å (Sn–S–Hg 97°) and 3 Cs (1 at 3.65, 1 at 3.71 and 1 at 4.22 Å). S4 has 1 Sn at 2.38 Å, 1 Hg at 2.58 Å (Sn–S–Hg 97°) and 3 Cs (1 at 3.75, 1 at 3.94 and 1 at 4.08 Å). S5 has 1 Sn at 2.38 Å, 1 Hg at 2.57 Å (Sn–S–Hg 100°) and 2 Cs at 3.53 and 3.57 Å. S6 has 1 Sn at 2.37 Å, 1 Hg at 2.57 Å (Sn–S–Hg 105°) and 1 Cs at 3.54 Å. S8 has 2 Sn at 2.45 and 2.47 Å (85° apart) and 2 Cs at 3.73 and 4.05 Å. The shortest Sn–Sn distance is 3.34 Å and Hg–Sn 3.71 Å.", "Formation energy: −0.653 eV per atom, from bcc Cs (space group Im-3m), β-Hg (space group I4/mmm; rev-vdW-DF2 puts this form 18 meV per atom lower than α-Hg), grey Sn (space group Fd-3m) and orthorhombic S₈ (space group Fddd).", "Magnetism: no moments survive from a start with parallel spins.", "Band gap (rev-vdW-DF2): 1.43 eV, direct, at Γ."]}, "run_times": {"this_calculation": ["The learned potential PET-MAD, first guess at the structure, which DFT may not use (56 atoms): 11 s on 4 vCPUs (Intel Xeon).", "VASP, rev-vdW-DF2 single point, 2 runs (56 atoms): 11 min (4 k-points, spin-polarised, light settings) and 16 min (12 k-points) on 32 vCPUs (AMD EPYC).", "The learned potential PET-OMat, finite-difference Hessian to precondition DFT's relaxation (56 atoms): 15 s on 4 vCPUs (Intel Xeon).", "VASP, rev-vdW-DF2 relaxation (56 atoms, 4 k-points, 6 steps): 40 min on 32 vCPUs (AMD EPYC).", "VASP, rev-vdW-DF2 single point with band energies (56 atoms, 8 k-points, bands at 39 k-points): 85 min on 32 vCPUs (Intel Xeon).", "Together these used 81 vCPU-hours."]}}